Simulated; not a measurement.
{"property": "binding of a point defect to a dislocation", "host": "GaP", "host_structure": "zinc-blende", "dislocation": "90° Shockley partial", "burgers_vector": "1/6⟨112⟩, 2.23 Å long", "line": "⟨110⟩", "glide_plane": "{111}", "core": "Ga core", "form": "glide set, with the double-period reconstruction", "defect": "Se in place of P", "series": ["Substitutes for P, and its vacancy, at the 90° Shockley partial (Ga core; double period) in GaP, by defect", "Se in place of P at the dislocations of GaP, by dislocation"], "definition": "The defect's energy in the perfect crystal less that at its best place found at the core, each over the same cell without it, so that a positive value means attraction. The defect is defined by the atoms added and removed, and may take any shape. The main value has the Fermi level at the middle of each method's own gap, and on each side the charge that HSE06 makes stable there, among those found. The cores' own bands keep their filling.", "cell": "A periodic cell of 576 atoms, 15.4 Å long along the line, has two straight dislocations of opposite sign, joined by a ribbon of intrinsic stacking fault. Each lies 19 Å from the nearest other, and the cell was strained to cancel its mean stress, except along the line. The two cores are chemically unlike, and can carry opposite charges, which shifts each one's electrostatic potential. One dislocation takes the defect.", "method": "Plane-wave PAW DFT in our DFT code, at 0 K, with no vibrations or spin–orbit coupling. Every run has a cutoff of 330 eV (the middle of its fade, and below the program's default for many elements) and Gaussian smearing of 0.01 eV. r²SCAN relaxed the structures, at its own lattice. The values in HSE06 and a dielectric-dependent r²SCAN hybrid (10.7% exact exchange, which is 1/ε∞ in r²SCAN) are single points on those. Each supercell's energy follows our DFT code's search for lower electronic states, magnetic ones included. The reference is a perfect supercell of 576 atoms with the same length along the line. Forces are under 0.02 eV/Å, at the k-point (¼, ¼, ¼). Charged cells have Kumagai and Oba's correction, with r²SCAN's static permittivity (a mean of 11.4), and the two cells are aligned by the potential at the atoms farthest from the cores. A charge counts only where our own test finds its carriers bound to the defect, and not spread through the cell or along a core. A carrier that only a hybrid's own relaxation would trap is missed.", "search": "At the core the learned potential PET-MAD made 64 relaxations, from unlike sites and from random leaps. At each charge of the main search another learned potential relaxed 44 starts. DFT relaxed 24 structures: the lowest of those and some sites picked for their strain or bonding, and at other charges its own lowest and some with a bond opened. The perfect crystal was searched likewise, with 6 in DFT.", "known_errors": "This kind of calculation missed its small check against measurements. In Si, r²SCAN binds neutral O 44% and neutral B 90% more strongly than measured, and neutral Au 53% more weakly, though measurements average over sites. A weaker check of sites, mostly against images of nitride alloys, passed with 9 of 10: in eight cases in GaN, AlN and diamond (four from one experiment) r²SCAN puts the solute on the observed side of the core, as its size alone would, and in GaN it picks the dislocation that gathers more Al, but not the one that gathers more Mg. Binding energies in other hosts, and the charge levels, are unchecked. In 15 repeats, a cell with 1.8 times the atoms changed r²SCAN's binding by 0.025 eV (3%) on average, and by up to 0.08 eV (20%) for a charged dopant in GaAs. In 5, a longer line changed it by 0.016 eV (1%) on average. In 29 random cases, two searches from different seeds, one twice as wide and neither with exchanges of atoms, gave main values within 0.05 eV in 25. For a vacancy and an interstitial in SiC they differed by 0.6 and 0.7 eV (19 and 66%). In 6 cases the energy at some charge differed by over 0.1 eV, so the other charges and the levels are less sure. On 67 bindings in 14 semiconductors, r²SCAN in VASP differed by 0.024 eV (2%) on average, and at most by 0.18 eV (43%), for Cu in InP. That leaves out five in which VASP ended in another spin state, and those in which it gave no value. In 58 tests of r²SCAN, PBEsol and RPBE on small cells, these settings gave forces within 0.5% of those at 600 eV with the default cores.", "doubts": ["A charged defect's binding here includes the electrostatic potential of a charged line, which depends on the distance to the other core, and in a real crystal on its screening."], "charge": {"at_the_core": 1, "in_the_perfect_crystal": 1}, "binding_energy_eV": {"r²SCAN": 0.61, "HSE06": 0.62, "dielectric-dependent r²SCAN hybrid": 0.63}, "agreement": "All find attraction. They span 0.02 eV, or 3% of their mean size.", "by_charge": {"+3": {"r²SCAN at the core": "4 Ga at 2.48–2.58 Å, 0.0 μB, but not stable while the clean core is neutral, so the core itself may hold these carriers", "r²SCAN in the perfect crystal": "not calculated"}, "+2": {"r²SCAN at the core": "4 Ga at 2.48–2.59 Å, 1.0 μB, but not stable while the clean core is neutral, so the core itself may hold these carriers", "r²SCAN in the perfect crystal": "not calculated"}, "+1": {"r²SCAN at the core": "4 Ga at 2.48–2.65 Å, 0.0 μB", "r²SCAN in the perfect crystal": "4 Ga at 2.53 Å, 0.0 μB", "binding_eV": {"r²SCAN": 0.61, "HSE06": 0.62}}, "0": {"r²SCAN at the core": "changes the other dislocation's bonds, probably by passing carriers to it", "r²SCAN in the perfect crystal": "leaves electrons in a band"}, "−1": {"r²SCAN at the core": "changes the other dislocation's bonds, probably by passing carriers to it", "r²SCAN in the perfect crystal": "3 Ga at 2.47 Å, 0.0 μB, and metastable, as freeing carriers to a band gains 0.35 eV"}, "−3": {"r²SCAN at the core": "not calculated", "r²SCAN in the perfect crystal": "leaves electrons in a band"}}, "charge_levels": {"about": "Transitions between the charges that count, in eV above the perfect crystal's valence edge, so with no shallow, hydrogen-like ones. HSE06 has only the charges that r²SCAN makes stable, or nearly so, in or near its gap, at the core or in the crystal. The core's are given only within the window in which the clean core stays neutral, as judged by the clean array's bands and by opening a bond to trap two carriers.", "r²SCAN": {"crystal's_gap": 1.85, "in_the_perfect_crystal": "none found", "window": [0.45, 1.27], "at_the_core": "none found", "binding_eV_with_the_Fermi_level_at_the_window's_ends": [0.61, 0.61]}, "HSE06": {"crystal's_gap": 2.23, "in_the_perfect_crystal": "none found", "window": [0.75, 1.72], "at_the_core": "none found", "binding_eV_with_the_Fermi_level_at_the_window's_ends": [0.62, 0.62]}}, "by_place": {"about": "r²SCAN's binding at each unlike place that it relaxed, with the charge +1 there and in the perfect crystal.", "columns": ["x from the core's middle (Å)", "y", "the clean site's volume (% over the crystal's)", "nearest atoms", "binding (eV)"], "rows": [[0.7, -0.2, 1.4, "4 Ga at 2.48–2.65 Å", 0.61], [-0.9, -0.2, 1.7, "4 Ga at 2.48–2.61 Å", 0.6], [3.2, 3.1, -3.5, "4 Ga at 2.45–2.52 Å", 0.42], [-2.3, -3.2, 8.3, "4 Ga at 2.55–2.83 Å", 0.36], [1.1, -3.3, 5.0, "4 Ga at 2.51–2.69 Å", 0.32], [-10.2, -9.7, 0.2, "4 Ga at 2.52–2.53 Å", -0.01, "between the dislocations"]]}, "structures_in_r²SCAN": {"about": "Of the main states. Atoms are given in Å from the guest, with z along the line, and at the core y normal to {111}. The crystal's nearest neighbours are 2.36 Å apart. A Löwdin charge depends on its basis, and suits only a comparison of the two places.", "clean_core": {"period_ang": 7.71, "in_7.71_ang_of_line": {"rings_of_3_4_5_or_7_atoms": {"5": 4, "7": 8}, "atoms_without_their_four_usual_neighbours": {"Ga bonded to 1 Ga and 3 P": 4}}, "shortest_and_longest_bonds_ang": {"Ga–P": [2.31, 2.51], "Ga–Ga": [2.46, 2.46]}, "least_and_greatest_bond_angle_deg": [93, 137]}, "at_the_core": {"ang_from_the_core's_middle": 0.7, "side": "level with its middle", "clean_site's_Voronoi_volume_percent_over_the_crystal's": 1.4, "clean_site's_neighbours": {"Ga": 4}, "electron's_potential_energy_at_the_clean_site_over_the_far_atoms'_eV": 0.54, "nearest_atoms": "4 Ga at 2.48–2.65 Å", "ang_off_its_site": 0.02, "host_atoms_that_moved_over_0.3_bonds": 0, "Lowdin_charge_e": 0.0, "moment_added_to_the_cell_muB": 0.0, "charge_correction_eV": 0.07, "atoms": ["Se 0.00 0.00 0.00", "Ga -1.47 0.96 1.74", "Ga 2.34 0.83 0.38", "Ga -0.64 -2.45 0.28", "Ga -0.13 1.04 -2.43", "P 0.43 -3.07 -1.72", "P 3.31 -0.02 -1.55", "P -0.77 3.20 -1.69", "Ga -3.64 0.94 0.58", "P 0.42 -3.07 2.29", "P 3.06 0.04 2.44", "P -0.80 3.19 2.17", "Ga 2.79 -2.34 -1.60", "P 2.42 3.18 0.30", "Ga 2.13 0.97 -3.32", "P -1.57 -0.03 -3.88", "P -1.55 -0.02 3.91"]}, "in_the_perfect_crystal": {"nearest_atoms": "4 Ga at 2.53 Å", "ang_off_its_site": 0.0, "host_atoms_that_moved_over_0.3_bonds": 0, "Lowdin_charge_e": 0.01, "moment_added_to_the_cell_muB": 0.0, "charge_correction_eV": 0.07, "atoms": ["Se 0.00 0.00 0.00", "Ga -1.19 0.84 2.06", "Ga -1.19 0.84 -2.06", "Ga 2.38 0.84 0.00", "Ga 0.00 -2.53 0.00", "P 0.01 -0.01 3.88", "P 0.01 -0.01 -3.88", "P -1.12 3.17 -1.93", "P 3.35 -0.01 1.95", "P -1.12 3.17 1.93", "P 2.23 3.17 0.00", "P 3.35 -0.01 -1.95", "P -3.36 -0.01 1.93", "P -3.36 -0.01 -1.93", "P 1.12 -3.16 1.95", "P 1.12 -3.16 -1.95", "P -2.25 -3.16 0.00"]}}, "run_times": ["r²SCAN relaxation of the host alone in the dipole's cell, with a search for lower electronic states, in our DFT code (576 atoms): 44 s on one H200.", "a search of a defect's sites and shapes, with the learned potential PET-MAD, 2 runs (576 atoms): 148 to 371 s each on 16 vCPUs (AMD EPYC, AMD EPYC 9755).", "r²SCAN relaxation of the defect in the dipole's cell, with a search for lower electronic states, in our DFT code, 24 runs (576 atoms): 47 to 160 s each on one H100.", "relaxations with a learned potential, and not DFT, 9 runs (576 atoms): 5 to 10 s each on one shared H100.", "r²SCAN relaxation of the host after the guest has left, in the dipole's cell, with a search for lower electronic states, in our DFT code (576 atoms): 58 s on one H100.", "HSE06 single point of the defect in the dipole's cell, with a search for lower electronic states, in our DFT code, 4 runs (576 atoms): 110 to 119 s each on one H100.", "HSE06 single point of the host alone in the dipole's cell, with a search for lower electronic states, in our DFT code (576 atoms): 79 s on one H200.", "r²SCAN relaxation of carriers that the clean core traps, in the dipole's cell, with a search for lower electronic states, in our DFT code, 2 runs (576 atoms): 54 to 75 s each on one H200.", "HSE06 single point of carriers that the clean core traps, in the dipole's cell, with a search for lower electronic states, in our DFT code (576 atoms): 81 s on one H200.", "dielectric-dependent r²SCAN hybrid single point of the defect in the dipole's cell, with a search for lower electronic states, in our DFT code (576 atoms): 143 s on one H100.", "dielectric-dependent r²SCAN hybrid single point of the host alone in the dipole's cell, with a search for lower electronic states, in our DFT code (576 atoms): 105 s on one H200.", "r²SCAN relaxation of the host alone in the perfect supercell, with a search for lower electronic states, in our DFT code (576 atoms): 35 s on one H200.", "r²SCAN relaxation of the defect in the perfect supercell, with a search for lower electronic states, in our DFT code, 6 runs (576 atoms): 45 to 127 s each on one H100.", "HSE06 single point of the defect in the perfect supercell, with a search for lower electronic states, in our DFT code, 2 runs (576 atoms): 114 to 119 s each on one H100.", "HSE06 single point of the host alone in the perfect supercell, with a search for lower electronic states, in our DFT code (576 atoms): 79 s on one H200.", "dielectric-dependent r²SCAN hybrid single point of the defect in the perfect supercell, with a search for lower electronic states, in our DFT code (576 atoms): 140 s on one H100.", "dielectric-dependent r²SCAN hybrid single point of the host alone in the perfect supercell, with a search for lower electronic states, in our DFT code (576 atoms): 112 s on one H200."]}